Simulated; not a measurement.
{"material": "amorphous In₆₅Mg₁₄Ge₁₃Zn₈ oxide", "family": "amorphous oxide semiconductors", "design": {"base": "In", "second": "Ge", "second_percent": 13, "third": "Mg", "third_percent": 14, "fourth": "Zn", "fourth_percent": 8}, "nominal_atomic_percent": {"Ge": 5.3, "In": 26.48, "Mg": 5.7, "O": 59.27, "Zn": 3.26}, "method": "One cell of this glass, which learned potentials quenched from the melt and DFT then relaxed. One cell's values scatter about the glass's. Springs kept the hot anions from pairing. So fast a quench leaves more disorder than a real glass has, and the composition may really crystallise or unmix. VASP then calculated the cells in r²SCAN+rVV10 at one k-point, without spin. A cell counts as relaxed if no force is over 0.15 eV/Å. A learned potential proposes how the ions follow a strain or a field, and directions in which it slides are pinned. That can leave one cell's modulus a fifth too high. The moduli are Voigt's averages, an upper bound. Neighbours are counted within 1.32 times the cation's usual distance to its three nearest anions, and their means are over the cations. The mean bond length averages each kind of bond's median. The formation energy is from the elements' crystals and molecules, whose runs had their own cutoff and k-meshes, with no correction. The electrons' responses are plain r²SCAN's. ε∞ is from our DFT code, by perturbation theory on a 3×3×3 mesh, with the cells as VASP had relaxed them. The ions' part of κ is VASP's, with Born charges from a finite field at one k-point. The spectrum is VASP's, of independent electrons on a 3×3×3 mesh, with the empty bands raised by HSE06's shift. Tauc's line is fitted where α is 30,000 to 200,000 per cm, and no gap is given where it ends well below the cells' lowest transitions. The index is at 633 nm, from our DFT code's ε∞, with that spectrum's dispersion.", "check_against_measurements": {"summary": "Against measurements on dense films and bulk glasses of oxides and oxynitrides, this method's mean error, and its root-mean-square error in a change, were: density 1% low and 5% (45 cases); Young's modulus 18% low and 21% (29 cases); index 1% high and 3% (34 cases); dielectric constant κ 3% low and 37% (76 cases); Tauc gap 13% low and 23% (31 cases, and 1 with no value). Over amorphous materials of all sorts, they were 1% high and 2% for 50 bond lengths, and 1% high and 13% for 53 coordination numbers. No formation energy or thermal conductivity was compared. Those cases had ε∞ from VASP's finite field at one k-point, so the index and κ with our DFT code's ε∞ haven't been compared with measurements.", "properties": {"density": {"bar": "met", "least_change_taken_as_resolved": "12%"}, "Young's modulus": {"bar": "missed, with an error in a change of 21% (23% among films), against a bar of 11% and 64% for predicting no change", "least_change_taken_as_resolved": "26%"}, "refractive index": {"bar": "missed, with an error in a change of 4.1% among films, against a bar of 3.5% and 19% for predicting no change", "least_change_taken_as_resolved": "7%"}, "dielectric constant κ": {"bar": "missed, with an error in a change of 37% (45% among films), against a bar of 15% and 90% for predicting no change", "least_change_taken_as_resolved": "57%"}, "mean bond length": {"bar": "missed, with an error in a change of 2.7% among films, against a bar of 2% and 22% for predicting no change", "least_change_taken_as_resolved": "4%"}, "mean coordination number": {"bar": "missed, with an error in a change of 13% (15% among films), against a bar of 10% and 69% for predicting no change", "least_change_taken_as_resolved": "17%"}}}, "atoms_in_the_cell": {"Ge": 5, "In": 26, "Mg": 6, "O": 58, "Zn": 3}, "density_g_per_cm3": 5.99, "youngs_modulus_gpa": 98.033, "mean_coordination": 5.275, "mean_bond_length_angstrom": 2.096, "formation_energy_ev_per_atom": -1.915, "static_dielectric_constant": 13.067, "refractive_index": 2.063, "bulk_modulus_gpa": 110.438, "shear_modulus_gpa": 36.253, "electronic_dielectric_constant": 4.037, "hse06_gap_between_levels_at_gamma_ev": 2.137, "failures": [], "structure_from_the_learned_potential": {"cubic_cell_side_angstrom": 10.89, "positions_angstrom": {"Ge": [[5.519, 1.53, 7.367], [10.565, 2.686, 9.514], [5.789, 0.613, 0.188], [7.683, 5.906, 9.737], [0.77, 8.719, 6.193]], "In": [[10.86, 2.84, 2.146], [9.284, 8.769, 3.423], [2.893, 9.701, 10.476], [8.2, 0.775, 2.308], [2.342, 1.873, 0.303], [0.556, 5.771, 4.4], [4.663, 9.293, 2.718], [3.632, 6.549, 4.883], [1.645, 7.462, 1.636], [0.217, 4.794, 7.413], [8.457, 10.778, 8.595], [3.783, 10.209, 5.877], [10.667, 10.509, 0.172], [10.714, 7.59, 9.54], [8.032, 5.664, 5.195], [3.236, 6.934, 7.941], [6.049, 3.499, 4.47], [6.365, 6.548, 2.291], [3.171, 3.424, 6.018], [3.457, 4.555, 2.067], [1.368, 0.851, 7.664], [7.108, 3.54, 1.406], [8.567, 7.734, 7.131], [9.895, 0.541, 5.323], [9.619, 6.041, 1.67], [1.911, 1.052, 3.604]], "Mg": [[5.665, 5.198, 7.484], [1.772, 5.069, 10.426], [5.693, 9.22, 8.524], [7.847, 3.337, 7.857], [6.196, 8.199, 5.504], [7.45, 8.825, 0.345]], "O": [[5.457, 4.853, 1.388], [9.586, 3.76, 8.529], [4.736, 10.878, 7.674], [2.999, 6.189, 0.656], [1.068, 2.829, 8.375], [5.228, 7.336, 3.858], [1.293, 4.283, 5.731], [6.784, 6.642, 6.691], [8.188, 7.567, 1.903], [6.794, 7.39, 9.887], [4.04, 0.493, 0.214], [3.091, 10.364, 3.927], [9.325, 10.052, 1.748], [2.209, 2.836, 2.424], [5.572, 8.127, 1.16], [9.705, 1.209, 9.906], [4.653, 2.981, 7.874], [0.242, 6.272, 0.303], [1.933, 9.797, 6.959], [7.212, 1.519, 7.854], [5.553, 9.834, 4.6], [1.356, 6.1, 8.664], [0.915, 0.836, 1.492], [10.526, 8.403, 7.499], [1.001, 8.8, 10.75], [8.155, 5.172, 0.4], [4.138, 4.148, 4.183], [6.375, 10.713, 1.674], [9.238, 9.281, 9.942], [7.308, 4.96, 3.392], [6.846, 4.558, 8.991], [6.586, 10.38, 9.958], [6.65, 2.107, 3.096], [10.131, 0.635, 7.305], [8.18, 7.83, 4.907], [7.09, 4.021, 6.186], [7.357, 9.394, 7.394], [10.832, 7.383, 2.973], [3.882, 5.365, 6.555], [3.994, 8.445, 9.302], [2.487, 1.435, 5.923], [4.5, 5.724, 9.122], [2.372, 6.071, 3.277], [9.916, 5.862, 6.007], [1.63, 7.265, 5.737], [2.942, 9.077, 1.589], [9.1, 6.421, 8.783], [10.807, 9.554, 4.897], [6.144, 2.309, 10.823], [8.908, 2.48, 1.474], [1.662, 0.412, 9.71], [10.335, 4.648, 3.008], [8.273, 10.837, 4.252], [3.237, 3.647, 10.824], [10.864, 1.695, 3.979], [5.384, 1.727, 5.607], [4.276, 8.137, 6.424], [0.481, 3.376, 0.036]], "Zn": [[4.862, 3.853, 9.794], [6.426, 0.574, 4.452], [4.664, 6.978, 10.656]]}}, "structure_relaxed_by_dft": {"cubic_cell_side_angstrom": 10.859, "positions_angstrom": {"Ge": [[5.499, 1.512, 7.35], [10.524, 2.676, 9.516], [5.785, 0.606, 0.188], [7.653, 5.899, 9.689], [0.776, 8.712, 6.185]], "In": [[10.831, 2.857, 2.167], [9.257, 8.768, 3.419], [2.895, 9.673, 10.435], [8.192, 0.789, 2.303], [2.339, 1.861, 0.325], [0.551, 5.773, 4.403], [4.662, 9.268, 2.699], [3.634, 6.531, 4.853], [1.64, 7.449, 1.636], [0.196, 4.778, 7.408], [8.435, 10.732, 8.575], [3.779, 10.168, 5.861], [10.642, 10.468, 0.181], [10.684, 7.563, 9.515], [8.02, 5.636, 5.156], [3.216, 6.913, 7.902], [6.026, 3.481, 4.446], [6.353, 6.531, 2.252], [3.151, 3.413, 5.985], [3.442, 4.546, 2.056], [1.376, 0.862, 7.651], [7.09, 3.544, 1.394], [8.552, 7.7, 7.098], [9.845, 0.565, 5.335], [9.586, 6.041, 1.674], [1.877, 1.012, 3.592]], "Mg": [[5.636, 5.175, 7.46], [1.776, 5.053, 10.384], [5.699, 9.147, 8.506], [7.821, 3.316, 7.832], [6.19, 8.166, 5.479], [7.432, 8.805, 0.332]], "O": [[5.431, 4.843, 1.347], [9.538, 3.752, 8.536], [4.719, 10.827, 7.665], [2.983, 6.174, 0.652], [1.063, 2.838, 8.372], [5.234, 7.303, 3.828], [1.275, 4.273, 5.723], [6.764, 6.602, 6.658], [8.162, 7.575, 1.89], [6.769, 7.397, 9.802], [4.034, 0.491, 0.241], [3.068, 10.303, 3.918], [9.315, 10.036, 1.751], [2.201, 2.828, 2.448], [5.559, 8.11, 1.127], [9.667, 1.192, 9.902], [4.638, 2.97, 7.86], [0.238, 6.24, 0.306], [1.945, 9.772, 6.972], [7.202, 1.496, 7.816], [5.541, 9.793, 4.578], [1.345, 6.091, 8.635], [0.915, 0.819, 1.51], [10.497, 8.396, 7.491], [1.007, 8.77, 10.716], [8.109, 5.193, 0.403], [4.126, 4.152, 4.151], [6.378, 10.66, 1.671], [9.208, 9.235, 9.928], [7.289, 4.933, 3.354], [6.815, 4.536, 8.961], [6.577, 10.342, 9.92], [6.609, 2.097, 3.056], [10.11, 0.633, 7.312], [8.163, 7.801, 4.882], [7.094, 3.986, 6.146], [7.343, 9.36, 7.357], [10.802, 7.38, 2.976], [3.872, 5.341, 6.526], [3.978, 8.415, 9.259], [2.468, 1.427, 5.9], [4.472, 5.703, 9.089], [2.355, 6.055, 3.265], [9.886, 5.866, 6.003], [1.633, 7.253, 5.724], [2.946, 9.05, 1.579], [9.086, 6.388, 8.746], [10.787, 9.561, 4.89], [6.146, 2.303, 10.78], [8.892, 2.498, 1.464], [1.66, 0.421, 9.69], [10.264, 4.648, 3.04], [8.251, 10.808, 4.242], [3.227, 3.631, 10.808], [10.815, 1.708, 3.983], [5.345, 1.716, 5.583], [4.275, 8.101, 6.391], [0.481, 3.373, 0.065]], "Zn": [[4.857, 3.847, 9.786], [6.4, 0.569, 4.425], [4.641, 6.953, 10.622]]}}, "run_times": ["r²SCAN response to a field in our DFT code, 4 runs (98 to 99 atoms): 25 to 34 s each on one H100."]}